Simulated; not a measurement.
{"film": "amorphous In–Ga–Zn oxide (In:Ga:Zn = 3:2:1)", "defect": "one F in place of an O", "series": "F atoms in place of O in amorphous In–Ga–Zn oxide (In:Ga:Zn = 3:2:1), from site to site", "method": "Plane-wave PAW DFT in our DFT code, at the one k-point (¼, ¼, ¼) and at the film's own fixed lattice. r²SCAN found the structures, with the middle of a smooth cutoff at 330 eV in the searches and then at 540 eV. HSE06, DD-PBE0 and HISS are single points at those structures, at 510 eV. DD-PBE0 has 1/ε∞ = 0.267 of exact exchange, by the film's calculated ε∞, and HISS is a double range-separated hybrid. An even number of electrons was relaxed without spin, and then tested for a lower magnetic state in r²SCAN, but not in the hybrids. \"HSE06, relaxed\" is no single point, but has each structure converged again in HSE06. At each charge DFT relaxed starting structures about the site. Where a first round of those gave a form of the wanted sort, with an even number of electrons, a learned potential proposed more. The lowest form of that sort was taken, which needn't be the lowest in the cell. Where hops were searched, it then settled, step by step, into any lower minimum that it reaches with its charge kept, either over less than 0.2 eV or, if that minimum is no hop away, by a way no higher than its lowest hop. The film wasn't annealed about it. At +1 it's the ion F⁻ at the chosen O's site, or within 2.5 Å of it. At −1, r²SCAN searched for a form that traps two further electrons on metals, of which one lies within 4.2 Å of that site or of the ion. Where there is none, or the level (+1/−1) lies over the conduction edge, it's a shallow donor as far as this search shows, and any such trap is at most metastable. Its starts had the ion at or beside its site, so that form and level are for an ion that has had no time to diffuse away. Parting into a neutral vacancy and a distant ion is often lower, and is estimated apart, where both were calculated. That adds the vacancy's formation energy to that of the added ion that is its cell's lowest in r²SCAN, with no interaction or barrier. Charge 0 wasn't searched, since all three traps of one electron that we tested gave it to the band in a larger cell. A formation energy has the Fermi level at the same method's conduction edge, counts F from ½F₂ and O from ½O₂ at rest, and has Kumagai and Oba's correction for a charge's images. A level (q/q′) is the Fermi level at which those charges' lowest forms tie. Unless they say otherwise, levels are counted from the same method's conduction edge in the perfect cell, with its atoms at rest, so a positive one is in the band. The valence edge is that cell's highest filled level, and a level under it means that the holes would rather be in the band. Two charges' forms may lie at different places, and what is calculated from both then includes the energy of that move. The edges are from a 2×2×2 mesh through Γ. Electrons that spread over more than a quarter of the atoms are the band's, and give no value. Atoms' charges and spins, lengths and harmonic wavenumbers are r²SCAN's, the last with all but the defect's own atoms held. A free energy adds the ideal gases, those atoms' modes and an O₂'s spin states, less the chosen O's three modes for each O of the film that those atoms include or replace, and no other change in the film's vibrations or edges. To see whether the glass itself had relaxed, each of r²SCAN's forms was undone and relaxed, which can miss a gain. A form one hop away wasn't, and may include one. It's the end of a hop that was recorded, and others may end lower. In, Ga and Zn count as bonded to O, F or N within 2.65, 2.35 and 2.5 Å, and to Cl within 0.35 more. Two anions are bonded within 2.1 Å, or 2.3 with Cl. A metal's count of O leaves out an added O₂. Its bond to O is broken or made if it passes that length by 0.15 Å on both sides. Coordinates are in Å from the middle of the defect's anions, or from the O that has most of a lone hole, as are a form's distances to the chosen site and to other forms. The film's change leaves out any atom that is added or taken out, with its bonds.", "film's_making": "The film is modelled by 8 cubic, periodic and stoichiometric cells of 174 atoms, with no surface and no hydrogen of their own. A learned potential cooled each from a melt, at 10 K/ps from 1,900 to 700 K, at no pressure. r²SCAN relaxed the cells to zero pressure, though a cube keeps a shear stress of about 1 GPa, and aged them: it put a vacancy (neutral, and +2) or a proton at each O, or a hydride beside each metal atom, relaxed, undid that and relaxed again, and kept any form that was over 0.04 eV lower with no O–O or metal–metal bond. A wider search can still find lower ones. A sputtered or ALD film isn't made so, and its structure may differ.", "known_errors": "At 30 sites of ten such defects in three compositions, r²SCAN's search was repeated with up to twice the starts and other random shakes. Of their 55 forms, 51 kept their energy within 0.05 eV. The other four differed by 0.3 to 0.5 eV (20 to 35% of r²SCAN's mean gap), two each way, so a search can miss a lower form. The two that fell were among the five traps beside F or Cl, so the level (+1/−1) may well be too high, there by 0.15 eV. In cells four times as large, relaxed again in r²SCAN at the lower cutoff and with no new search, 55 formation energies moved by 0.13 eV, and 39 levels by 0.12 (root mean squares; both about 9% of that gap). Those of charged added O, of two holes and of two trapped electrons moved by up to 0.5. At the same structures, 16 r²SCAN levels differed in VASP by 0.04 eV, and 47 formation energies by 0.08 (root mean squares; 3 and 6% of that gap). From each method's conduction edge, 27 two-electron levels of added O, and of N, F or Cl in an O's place, lay on average 0.60 eV higher in r²SCAN than in the RPA with G₀W₀'s edge, and 0.42 higher in HSE06 (20 and 14% of G₀W₀'s gap). DD-PBE0's and HISS's differed from the RPA's by 2 and 4% of it (root mean squares).", "lab_check": "No energy or level of this defect in an amorphous film was compared with a measurement, so those and their trends with composition are unchecked. In crystals, the enthalpies of making ZnF₂ and GaF₃ from their metals' oxides and F₂, with O₂ given off, were compared with measured ones, at 298 K and with r²SCAN's harmonic modes. HSE06's were 2.5% off (0.05 eV for each F; a root mean square), within our bar of 0.2 eV, r²SCAN's and DD-PBE0's 3%, and HISS's 6%. In crystalline In₂O₃ and ZnO, r²SCAN's search found no form that traps further electrons. That agrees with measured films of In₂O₃ and (Mg,Zn)O, in which F is a shallow donor, though most of their F gives no carrier. HSE06's gap of amorphous InGaZnO₄ is 21% under measured ones, and DD-PBE0's and HISS's are 8 to 9% over.", "cell": {"atoms": "In36 Ga24 Zn12 O102", "side_Å": 13.08, "film's_density_g/cm³": 6.15}, "site": "cell 2, site 109 (In3Ga), an O that was chosen at random, apart from its cell's others", "that_O_in_the_perfect_film": {"its_metals_(and_how_many_O_each_has)": "Ga at 2.00 Å (6 O), In at 2.15 Å (6 O), In at 2.17 Å (5 O), In at 2.23 Å (6 O)", "Bader_charge_e": -1.3, "electron's_potential_energy_over_the_mean_at_O_eV": 0.14, "atoms_within_3.5_Å_of_it_xyz": "O 0.00 0.00 0.00; Ga 1.06 1.56 -0.67; In -1.77 1.05 0.61; In 1.69 -1.09 0.82; In -0.72 -0.65 -2.01; O 2.63 0.33 -0.57; O 0.23 1.25 -2.39; O -0.55 2.70 -0.10; O 1.56 2.01 1.27; O -2.53 0.51 -1.48; O -1.13 -2.56 -1.16; O 0.40 -2.33 1.92; O 1.05 -1.61 -2.60; O -3.19 -0.51 0.88; O -1.32 1.88 2.51"}, "cell's_gap_eV": {"r²SCAN": 1.1, "HSE06": 2.18, "DD-PBE0": 3.04, "HISS": 3.07, "HSE06, relaxed": 2.29}, "calculated_static_permittivity_in_the_correction": 14.0, "charges": [{"charge": "+1", "starting_structures": "25", "it_is": "a fluoride ion", "its_anions": [{"atom": "F", "its_metals_(and_how_many_O_each_has)": "In at 2.19 Å (5 O), Ga at 2.25 Å (5 O), In at 2.35 Å (5 O), In at 2.45 Å (4 O)", "Bader_charge_e": -0.81}], "from_the_chosen_site_Å": 0.2, "film's_change": {"furthest_move": "O by 0.25 Å"}, "atoms_within_3.5_Å_xyz": "F 0.00 0.00 0.00; In -1.74 1.23 0.52; Ga 1.28 1.68 -0.76; In -0.62 -0.61 -2.18; In 2.02 -1.10 0.85; O 2.60 0.28 -0.62; O 0.41 1.26 -2.42; O -0.39 2.74 -0.23; O 1.60 1.96 1.21; O -0.96 -2.44 -1.22; O 0.56 -2.16 1.84; O -2.36 0.61 -1.57; O -3.05 -0.39 0.79; O -1.20 1.98 2.42; O 1.17 -1.55 -2.73", "its_own_atoms'_wavenumbers_cm⁻¹": [333, 258, 248], "formation_energy_eV": {"r²SCAN": -1.34, "HSE06": -1.18, "DD-PBE0": -0.83, "HISS": -0.89, "HSE06, relaxed": -1.15}, "of_which_the_images'_correction_in_r²SCAN_eV": 0.09, "to_add_for_a_free_energy_eV": {"against": "1 bar of F₂ and 0.2 bar of O₂"}}, {"charge": "−1", "starting_structures": "48, of which 35 shared their charge with a band, or had no bond to hold it", "it_is": "a fluoride ion, with two electrons trapped near it", "its_anions": [{"atom": "F", "its_metals_(and_how_many_O_each_has)": "Ga at 2.18 Å (5 O), In at 2.26 Å (5 O), In at 2.30 Å (4 O)", "Bader_charge_e": -0.81}], "trapped_electrons": {"of_the_highest_filled_level": "Ga with 3 O has 19% (and gains 0.66 e), In with 4 O has 16% (and gains 0.51 e)", "closest_of_those_metals": "Ga–In at 2.74 Å, against 3.54 in the perfect film"}, "from_the_chosen_site_Å": 0.19, "film's_change": {"furthest_move": "O by 2.36 Å", "move_over_0.5_Å": "5 O, 2 Ga, 2 Zn and 1 In", "bonds_broken": "2 In–O, 4 Ga–O and 2 Zn–O", "bonds_made": "1 In–O, 2 Ga–O and 2 Zn–O"}, "atoms_within_3.5_Å_xyz": "F 0.00 0.00 0.00; Ga 1.20 1.66 -0.75; In -0.70 -0.66 -2.05; In -1.89 1.02 0.83; O -0.44 2.58 -0.15; O 2.57 0.30 -0.65; In 2.27 -1.24 0.80; O 0.26 1.23 -2.41; O 0.57 -2.14 1.71; O -2.53 0.42 -1.31; O -0.97 -2.54 -1.13; O 1.88 2.27 1.06; O -0.88 1.92 2.48; O 1.09 -1.59 -2.72; Zn -0.92 -3.13 0.90", "its_own_atoms'_wavenumbers_cm⁻¹": [291, 273, 252], "trapped_electrons'_Kohn–Sham_level_from_the_conduction_edge_eV": {"r²SCAN": -0.62, "HSE06": -1.3, "DD-PBE0": -2.1, "HISS": -1.92, "HSE06, relaxed": -1.33}, "formation_energy_eV": {"r²SCAN": 0.34, "HSE06": 0.27, "DD-PBE0": -0.1, "HISS": -0.01, "HSE06, relaxed": 0.22}, "of_which_the_images'_correction_in_r²SCAN_eV": 0.08, "to_add_for_a_free_energy_eV": {"against": "1 bar of F₂ and 0.2 bar of O₂"}}], "between_the_charges'_forms_in_r²SCAN_Å": {"+1 and −1": 0.0}, "levels_from_the_conduction_edge_eV": {"(+1/−1)": {"r²SCAN": 0.84, "HSE06": 0.73, "DD-PBE0": 0.37, "HISS": 0.44, "HSE06, relaxed": 0.68}}, "stablest_of_these_charges_at_the_conduction_edge,_before_any_hop": {"r²SCAN": "+1", "HSE06": "+1", "DD-PBE0": "+1", "HISS": "+1", "HSE06, relaxed": "+1"}, "those_methods_agree_on_it": true, "formation_energy_of_this_site's_bare_vacancy,_before_any_settling_elsewhere,_by_charge_eV": {"+2": {"r²SCAN": 2.66, "HSE06": 2.96, "DD-PBE0": 3.74, "HISS": 4.15, "HSE06, relaxed": 3.05}, "0": {"r²SCAN": 3.85, "HSE06": 3.61, "DD-PBE0": 3.68, "HISS": 4.2, "HSE06, relaxed": 3.62}}, "energy_of_filling_it_from_½F₂,_with_electrons_at_the_conduction_edge_eV": {"from charge 0 to +1": {"r²SCAN": -5.19, "HSE06": -4.8, "DD-PBE0": -4.51, "HISS": -5.09, "HSE06, relaxed": -4.77}, "from charge +2 to +1": {"r²SCAN": -4.0, "HSE06": -4.14, "DD-PBE0": -4.58, "HISS": -5.04, "HSE06, relaxed": -4.2}}, "if_it_parts_into_that_vacancy_and_a_distant_ion": {"added_ions_compared_in_this_cell": 2, "formation_energy_of_the_lowest_at_−1_eV": {"r²SCAN": -3.08, "HSE06": -2.97, "DD-PBE0": -3.37, "HISS": -3.54, "HSE06, relaxed": -3.01}, "its_sum_with_the_neutral_vacancy's_eV": {"r²SCAN": 0.77, "HSE06": 0.64, "DD-PBE0": 0.31, "HISS": 0.66, "HSE06, relaxed": 0.61}, "that_sum_over_the_searched_form_at_−1_eV": {"r²SCAN": 0.42, "HSE06": 0.37, "DD-PBE0": 0.41, "HISS": 0.67, "HSE06, relaxed": 0.39}, "level_(+1/−1)_with_that_sum,_from_the_conduction_edge_eV": {"r²SCAN": 1.05, "HSE06": 0.91, "DD-PBE0": 0.57, "HISS": 0.78, "HSE06, relaxed": 0.88}, "note": "The bare vacancy is shallow in r²SCAN, so the band may take its electrons."}, "notes": ["At charge −1, the film doesn't go back once the defect is undone, but in r²SCAN stays 0.32 eV over where it began.", "In r²SCAN, HSE06, DD-PBE0, HISS and relaxed HSE06 it's a shallow donor here, unless the ion can leave its site behind, and this form at −1 is at most metastable."], "note_on_the_runs": "A run of rough relaxations has up to four, with the time of all and the steps of the longest.", "run_times": ["rough r²SCAN relaxations of a search, in our DFT code, 30 runs (174 atoms): 121 to 1,918 s each on 4 vCPUs (AMD EPYC, Intel Xeon).", "relaxations with a learned potential, and not DFT (174 atoms): 7 s on one shared H100.", "r²SCAN relaxation and single point, in our DFT code, 4 runs (174 atoms): 163 to 437 s each on 8 vCPUs (AMD EPYC, Intel Xeon).", "single points in HSE06, DD-PBE0, HISS, with the search for lower states, in our DFT code, 2 runs (174 atoms): 42 to 44 s each on one H100.", "HSE06 relaxation and single point, in our DFT code, 2 runs (174 atoms): 37 to 41 s each on one H100.", "r²SCAN force constants by finite differences, in our DFT code, 3 runs (174 atoms): 173 to 303 s each on 8 vCPUs (AMD EPYC).", "the molecule F₂ in each method, with its modes, in our DFT code (2 atoms): 270 s on 8 vCPUs (AMD EPYC).", "the molecule O₂ in each method, in our DFT code (2 atoms): 291 s on 8 vCPUs (AMD EPYC).", "rough r²SCAN relaxations of a search, in our DFT code (174 atoms): 60 s on 8 vCPUs (AMD EPYC).", "single points in HSE06, DD-PBE0, HISS, with the search for lower states, in our DFT code (174 atoms): 42 s on one H200.", "HSE06 relaxation and single point, in our DFT code (174 atoms): 20 s on one H200.", "single points in r²SCAN, HSE06, DD-PBE0, HISS, with the search for lower states, in our DFT code (174 atoms): 122 s on one H200.", "single points in HSE06, with the search for lower states, in our DFT code (174 atoms): 36 s on one H200."]}